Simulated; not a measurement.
{"formula": "K3MoF8", "space_group": "C2/c", "property": "refractive index and optical absorption", "method": {"name": "r²SCAN+U by independent particles, moved to HSE06's gap, without excitons, local fields, phonons or spin–orbit coupling", "program": "dft", "known_error": "We have no test on magnets, and in our tests on 54 other crystals with direct gaps over 1.2 eV, it missed the refractive index measured below the gap by 3% on average."}, "notes": ["In a magnet one shift for all transitions is crude, and those within an ion's own shell, which colour many such crystals, are missing.", "The onsets share the error of HSE06's gap. In our one test on a magnet of a 4d or 5d metal HSE06's gap was about 2 eV wider than the measured one, and in 44 magnetic insulators of 3d metals it missed by 0.7 eV on average.", "Coordinates of k are in the reciprocal axes of the conventional cell.", "The remaining notes are on the crystal's structure and ground state.", "The gap in r²SCAN+U may be too narrow, but a U on Mo or W can also open a gap in a crystal that is really a metal.", "r²SCAN+U can choose the wrong magnetic order, or give one to a crystal that really has none.", "A U can give moments to a compound with one d electron that really has none, as it does the metal SrVO₃, and VO₂, whose ions really pair."], "caution": "The crystal's structure or ground state is in some doubt; see the notes after the results.", "structure": {"cell": {"a": 12.163, "b": 6.014, "c": 12.044, "beta": 120.81}, "sites": [["K", "4a", 0, 0, 0], ["K", "8f", 0.221, 0.4893, 0.1058], ["Mo", "4e", 0, 0.433, 0.25], ["F", "8f", 0.0069, 0.382, 0.6158], ["F", "8f", 0.1078, 0.2473, 0.4071], ["F", "8f", 0.1178, 0.2566, 0.2124], ["F", "8f", 0.1657, 0.4052, 0.8434]], "relaxed_in": "r²SCAN+U (U = 2.7 eV on Mo)", "starting_structure": "a guess, made by putting other elements into another crystal's structure, and relaxing or resizing it with learned potentials"}, "values": {"refractive_index_at_long_wavelengths": 1.53, "electronic_permittivity": 2.35, "refractive_index_at_589_nm": 1.55, "refractive_index_at_589_nm_by_polarisation": {"along b": 1.53, "along c": 1.55, "perpendicular to the bc plane": 1.56}, "birefringence_at_long_wavelengths": 0.024, "birefringence_at_589_nm": 0.026, "abbe_number": 49, "onset_of_direct_absorption_at_1_per_μm_eV": 6.09, "onset_above_band_gap_eV": 2.35, "onset_of_direct_absorption_at_10_per_μm_eV": 6.92, "direct_absorption_at_589_nm_per_μm": 0, "efficiency_of_an_ideal_solar_cell_0.5_μm_thick_by_direct_absorption_percent": 0.0}, "ground_state": {"method": "r²SCAN+U", "program": "dft", "energy_above_hull_meV_per_atom": 0, "magnetic_order": "ferromagnetic", "kind_of_order_is_decided_in_this_method": false}, "notes_on_the_results": {"notes": ["Every transition is moved up by 0.59 eV, which makes the least direct gap 3.95 eV, as in HSE06. The band gap in HSE06 is 3.74 eV, and without a phonon or the flip of a spin nothing is absorbed between the two.", "The transition across r²SCAN+U's least direct gap, at a point near k = (1, 0.33, −1), is forbidden or nearly so: its Kane energy 2|p|²/m is under 0.01 eV. No transition at that point up to 3.0 eV higher has a mean Kane energy of 1 eV.", "Direct absorption that is under 1 per μm, but can still matter in a thick piece, begins at the least direct gap of 3.95 eV.", "Some polarisation reaches 1 per μm at 6.03 eV, and at 6.29 eV all of them do, a spread of 0.26 eV. The first polarisation lies nearly perpendicular to the bc plane and the last nearly perpendicular to the bc plane, 1° apart. In between, the strongest absorption falls back to 1.2 per μm, at 6.17 eV.", "Up to 11 eV, the mean ε₂, smoothed by 0.1 eV, has peaks of 2.8 at 7.5 eV, 3.1 at 8.2 eV, 3.0 at 9.0 eV and 3.5 at 9.5 eV.", "The remaining notes are on the crystal's structure and ground state.", "The magnetic order is undecided, since the lowest states are too close to rank with confidence."]}, "run_times": {"this_property": ["HSE06 single point with band energies, 2 runs (24 atoms, 12 k-points, bands at 4 k-points, spin-polarised): 51 to 60 s each on 16 vCPUs (Intel Xeon).", "PBEsol+U single point, 2 runs (24 atoms, 12 k-points, spin-polarised): 16 to 18 s each on 4 vCPUs (Intel Xeon).", "PBEsol+U search for the lowest filling of the orbitals (24 atoms, 12 k-points, spin-polarised, light settings): 74 s on 4 vCPUs (Intel Xeon).", "r²SCAN+U single point with independent-particle optics (24 atoms, 96 k-points, 186 bands, k·p interpolation between the k-points, spin-polarised): 1.9 min on 16 vCPUs (Intel Xeon).", "r²SCAN+U single point with independent-particle optics (24 atoms, 96 k-points, 1 k-point for the optics, 50 empty bands, spin-polarised): 75 s on 16 vCPUs (Intel Xeon).", "Together these used 87 vCPU-minutes."]}}